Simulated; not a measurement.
{"formula": "LaPO4", "space_group": "P2_1/c", "property": "surface energy and band edges", "of": {"face": "(0 1 1)", "termination": "O, with O at 0.66 Å and La at 1.02 Å beneath it as cut"}, "method": {"name": "r²SCAN on a slab, with HSE06 for the band edges that are marked so", "program": "dft", "known_error": "In our tests on ten faces, ionisation energies were on average 0.4 eV off in HSE06 and 0.8 in r²SCAN, and up to 1.1 and 1.7 too low (MgO), and seven faces' affinities 0.3 and 0.4 eV off on average, and up to 0.9 and 1.2; the surface energy is untested."}, "notes": ["The band edges are the crystal's own, and leave out the face's states in the gap.", "The cut isn't flat, but goes round some atoms.", "The cut breaks 12.6 La–O (2.48 to 2.69 Å) bonds per nm², for the two new faces together.", "The slab is bare and stoichiometric. A learned potential (PET-OMat) chose its cut and starting positions, from which r²SCAN relaxed it, with its middle held. A reconstruction may have been missed.", "The remaining notes are on the crystal's structure and ground state.", "The gap in r²SCAN is typically 20 to 30% too narrow, by our tests."], "caution": "The crystal's structure or ground state is in some doubt; see the notes after the results.", "structure": {"cell": {"a": 6.511, "b": 7.097, "c": 8.299, "beta": 126.42}, "sites": [["La", "4e", 0.1818, 0.16, 0.2826], ["P", "4e", 0.3078, 0.6638, 0.1953], ["O", "4e", 0.1173, 0.6693, 0.6195], ["O", "4e", 0.1958, 0.5078, 0.2506], ["O", "4e", 0.3293, 0.6075, 0.0264], ["O", "4e", 0.4186, 0.215, 0.1291]], "relaxed_in": "r²SCAN", "starting_structure": "a measured one from the Crystallography Open Database", "slab": {"atoms": 120, "thickness_A": 24.3, "surface_cell": {"a": 6.51, "b": 9.87, "gamma": 80.8}}}, "values": {"surface_energy_J_per_m2": 0.62, "ionisation_energy_eV": 7.42, "electron_affinity_eV": 2.05, "ionisation_energy_hse06_eV": 8.24, "electron_affinity_hse06_eV": 0.75, "gap_at_face_eV": 5.15, "filled_surface_states_above_valence_top_eV": 0.22, "tensile_surface_stress_averaged_over_directions_N_per_m": 1.6, "outer_atoms_move_out_from_slab_middle_A": {"O": -0.01}}, "ground_state": {"method": "r²SCAN", "program": "dft", "energy_above_hull_meV_per_atom": 0, "magnetic_order": "none"}, "notes_on_the_results": {"notes": ["The remaining notes are on the crystal's structure and ground state.", "Only estimates put some other structures of this formula higher, so one may still be lower. They rest partly on a stored DFT result in the DFT code's r²SCAN, and partly on structures that a learned potential relaxed, and DFT didn't."]}, "run_times": {"this_property": ["The learned potential PET-OMat, first guess at the structure, which DFT may not use (24 atoms): 9 s on 4 vCPUs (AMD EPYC).", "The learned potential PET-OMat, screening and relaxations of candidate slabs, 3 runs (at most 128 atoms): from 4.0 min (1 face) to 19 min (16 faces) on 16 vCPUs (AMD EPYC), summing to 28 min.", "r²SCAN relaxation in a fixed cell, 8 runs (cell with vacuum): from 22 s (48 atoms, 9 k-points, 7 steps) to 61 s (72 atoms, 9 k-points, 6 steps) on 16 vCPUs (AMD EPYC), summing to 5.2 min.", "r²SCAN single point, 9 runs (cell with vacuum): from 14 s (48 atoms, 12 k-points) to 55 s (120 atoms, 12 k-points) on 16 vCPUs (AMD EPYC), summing to 4.1 min.", "r²SCAN single point, 6 runs: from 14 s (24 atoms, 48 k-points) to 35 s (48 atoms, 4 k-points, cell with vacuum) on 4 vCPUs (AMD EPYC), summing to 2.6 min.", "r²SCAN single point with band energies, 4 runs (12 k-points, cell with vacuum): from 58 s (72 atoms, bands at 20 k-points) to 2.2 min (120 atoms, bands at 17 k-points) on 16 vCPUs (AMD EPYC), summing to 5.5 min.", "r²SCAN single point with band energies, 2 runs (24 atoms, bands at 1 k-point): 9 s (3×3×3 k-mesh) and 11 s (24 k-points) on 4 vCPUs (AMD EPYC).", "HSE06 single point with band energies (24 atoms, 3×3×3 k-mesh, bands at 2 k-points): 28 s on 16 vCPUs (AMD EPYC).", "HSE06 single point, 4 runs (4 k-points, cell with vacuum): from 13 min (48 atoms) to 2.3 h (72 atoms) on 16 vCPUs (AMD EPYC), summing to 3.0 h.", "Together these used 59 vCPU-hours.", "These runs were for 4 cuts of its faces together."]}}